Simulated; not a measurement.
{"film": "amorphous In–Ga–Zn oxide (In:Ga:Zn = 3:1:2)", "defect": "an added water molecule", "series": "Water molecules in amorphous In–Ga–Zn oxide (In:Ga:Zn = 3:1:2), from site to site", "method": "Plane-wave PAW DFT in our DFT code, at the one k-point (¼, ¼, ¼) and at the film's own fixed lattice. r²SCAN found the structures, with the middle of a smooth cutoff at 330 eV in the searches and then at 540 eV. HSE06, DD-PBE0 and HISS are single points at those structures, at 510 eV. DD-PBE0 has 1/ε∞ = 0.26 of exact exchange, by the film's calculated ε∞, and HISS is a double range-separated hybrid. An even number of electrons was relaxed without spin, and then tested for a lower magnetic state in r²SCAN, but not in the hybrids. \"HSE06, relaxed\" is no single point, but has each structure converged again in HSE06. At each charge DFT relaxed starting structures about the site. Where a first round of those gave a form of the wanted sort, with an even number of electrons, a learned potential proposed more. The lowest form of that sort was taken, which needn't be the lowest in the cell. Where hops were searched, it then settled, step by step, into any lower minimum that it reaches with its charge kept, either over less than 0.2 eV or, if that minimum is no hop away, by a way no higher than its lowest hop. The film wasn't annealed about it. Only the neutral molecule was searched, whole or split into two hydroxyls. For those, each H in turn was also tried on every O within 6 Å of the chosen one, so they needn't be neighbours. The first starts lay within about 3.5 Å of the chosen O, and were followed wherever they relaxed to. No dispersion correction was added, which would lower a molecule's energy in the film. Its turning and rattling are treated as harmonic vibrations, which is crude in a wide void. A formation energy counts from the free molecule at rest. The edges are from a 2×2×2 mesh through Γ. Electrons that spread over more than a quarter of the atoms are the band's, and give no value. Atoms' charges and spins, lengths and harmonic wavenumbers are r²SCAN's, the last with all but the defect's own atoms held. A free energy adds the ideal gases, those atoms' modes and an O₂'s spin states, less the chosen O's three modes for each O of the film that those atoms include or replace, and no other change in the film's vibrations or edges. To see whether the glass itself had relaxed, each of r²SCAN's forms was undone and relaxed, which can miss a gain. A form one hop away wasn't, and may include one. It's the end of a hop that was recorded, and others may end lower. In, Ga and Zn count as bonded to O, F or N within 2.65, 2.35 and 2.5 Å, and to Cl within 0.35 more. Two anions are bonded within 2.1 Å, or 2.3 with Cl. A metal's count of O leaves out an added O₂. Its bond to O is broken or made if it passes that length by 0.15 Å on both sides. Coordinates are in Å from the middle of the defect's anions, or from the O that has most of a lone hole, as are a form's distances to the chosen site and to other forms. The film's change leaves out any atom that is added or taken out, with its bonds.", "film's_making": "The film is modelled by 7 cubic, periodic and stoichiometric cells of 168 atoms, with no surface and no hydrogen of their own. A learned potential cooled each from a melt, at 10 K/ps from 1,900 to 700 K, at no pressure. 1 more of this film's cells was dropped for beginning to crystallise. r²SCAN relaxed the cells to zero pressure, though a cube keeps a shear stress of about 1 GPa, and aged them: it put a vacancy (neutral, and +2) or a proton at each O, or a hydride beside each metal atom, relaxed, undid that and relaxed again, and kept any form that was over 0.04 eV lower with no O–O or metal–metal bond. A wider search can still find lower ones. A sputtered or ALD film isn't made so, and its structure may differ.", "known_errors": "At 30 sites of ten such defects in three compositions, r²SCAN's search was repeated with up to twice the starts and other random shakes. Of their 55 forms, 51 kept their energy within 0.05 eV. The other four differed by 0.3 to 0.5 eV (20 to 35% of r²SCAN's mean gap), two each way, so a search can miss a lower form. In cells four times as large, relaxed again in r²SCAN at the lower cutoff and with no new search, 55 formation energies moved by 0.13 eV, and 39 levels by 0.12 (root mean squares; both about 9% of that gap). Those of charged added O, of two holes and of two trapped electrons moved by up to 0.5. At the same structures, 16 r²SCAN levels differed in VASP by 0.04 eV, and 47 formation energies by 0.08 (root mean squares; 3 and 6% of that gap).", "lab_check": "No energy or level of this defect in an amorphous film was compared with a measurement, so those and their trends with composition are unchecked. In crystals, the enthalpies of making Zn(OH)₂, GaOOH and In(OH)₃ from their metals' oxides and water vapour were compared with measured ones, at 298 K and with r²SCAN's harmonic modes. HSE06's were 20% off (0.14 eV for each H₂O; a root mean square), within our bar of 0.2 eV, DD-PBE0's 19%, HISS's 18% and r²SCAN's 6%. HSE06's changes between metals were off by 97% of the measured changes (0.2 eV), which misses our bar of 50%, mostly as it binds GaOOH's water too weakly. The other hybrids' were about as far off, and r²SCAN's by 25%.", "cell": {"atoms": "In36 Ga12 Zn24 O96", "side_Å": 12.86, "film's_density_g/cm³": 6.19}, "site": "cell 6, site 90, an O that was chosen beside its cell's widest void", "cell's_gap_eV": {"r²SCAN": 1.11, "HSE06": 2.2, "DD-PBE0": 2.98, "HISS": 3.09, "HSE06, relaxed": 2.25}, "charges": [{"charge": "0", "starting_structures": "170", "it_is": "two hydroxyls", "its_anions": [{"atom": "O", "its_metals_(and_how_many_O_each_has)": "Zn at 2.06 Å (5 O), In at 2.14 Å (6 O)", "Bader_charge_e": -1.27}, {"atom": "O", "its_metals_(and_how_many_O_each_has)": "Ga at 1.96 Å (5 O), In at 2.34 Å (6 O)", "Bader_charge_e": -1.29}], "hydrogen": [{"nearest_O_Å": 0.971, "next_O_Å": 2.08, "between_those_O_Å": 3.0, "nearest_O's_metals": "Ga at 1.96 Å (5 O), In at 2.34 Å (6 O)", "other_H_Å": 7.769, "Bader_charge_e": 0.59}, {"nearest_O_Å": 0.972, "next_O_Å": 1.78, "between_those_O_Å": 2.69, "nearest_O's_metals": "Zn at 2.06 Å (5 O), In at 2.14 Å (6 O)", "other_H_Å": 7.769, "Bader_charge_e": 0.56}], "from_the_chosen_site_Å": 2.61, "film's_change": {"furthest_move": "In by 0.38 Å"}, "atoms_within_3.5_Å_xyz": "In 0.75 0.05 -0.42; O -1.21 0.11 -1.37; O 0.01 -1.88 0.04; O 0.59 1.91 0.44; O 2.34 -0.38 1.03; Zn -0.86 -1.99 -1.79; Ga -0.94 -2.09 1.71; O 1.87 0.29 -2.21; Zn -1.12 2.40 1.37; Ga -2.84 0.77 -0.82; O -1.16 -0.63 2.92; H 1.50 -1.91 2.15; O -2.82 1.28 1.01; In 2.52 1.66 1.54; O -2.75 -1.73 1.13", "its_own_atoms'_wavenumbers_cm⁻¹": [3627, 3538, 1036, 861, 717, 691, 458, 453, 326, 291, 234, 230], "formation_energy_eV": {"r²SCAN": -1.0, "HSE06": -0.72, "DD-PBE0": -0.74, "HISS": -0.86, "HSE06, relaxed": -0.74}, "to_add_for_a_free_energy_eV": {"against": "0.01 bar of H₂O", "100 °C": 0.84}, "lowest_form_of_the_other_sort": {"it_is": "a whole molecule", "its_anions": [{"atom": "O", "its_metals_(and_how_many_O_each_has)": "none", "Bader_charge_e": -1.3}], "hydrogen": [{"nearest_O_Å": 0.985, "next_O_Å": 1.8, "between_those_O_Å": 2.71, "other_H_Å": 1.615, "Bader_charge_e": 0.61}, {"nearest_O_Å": 1.003, "next_O_Å": 1.62, "between_those_O_Å": 2.62, "other_H_Å": 1.615, "Bader_charge_e": 0.64}], "from_the_chosen_site_Å": 2.6, "film's_change": {"furthest_move": "O by 0.13 Å"}, "its_own_atoms'_wavenumbers_cm⁻¹": [3315, 2942, 1651, 914, 817, 795, 298, 216, 163], "formation_energy_eV": {"r²SCAN": -0.84, "HSE06": -0.52, "DD-PBE0": -0.53, "HISS": -0.57, "HSE06, relaxed": -0.52}, "to_add_for_a_free_energy_eV": {"against": "0.01 bar of H₂O", "100 °C": 0.83}}}], "two_hydroxyls_over_the_whole_molecule_eV": {"r²SCAN": -0.15, "HSE06": -0.2, "DD-PBE0": -0.21, "HISS": -0.29, "HSE06, relaxed": -0.22}, "note_on_the_runs": "A run of rough relaxations has up to four, with the time of all and the steps of the longest.", "run_times": ["rough r²SCAN relaxations of a search, in our DFT code, 46 runs (168 to 171 atoms): 113 to 3,878 s each on 4 vCPUs (AMD EPYC, Intel Xeon).", "relaxations with a learned potential, and not DFT (171 atoms): 5 s on one shared H100.", "r²SCAN relaxation and single point, in our DFT code, 3 runs (168 to 171 atoms): 149 to 220 s each on 8 vCPUs (AMD EPYC).", "single points in HSE06, DD-PBE0, HISS, with the search for lower states, in our DFT code, 2 runs (171 atoms): 45 to 51 s each on one H100.", "HSE06 relaxation and single point, in our DFT code, 2 runs (171 atoms): 31 to 50 s each on one H100.", "r²SCAN force constants by finite differences, in our DFT code, 3 runs (168 to 171 atoms): 251 to 920 s each on 8 vCPUs (AMD EPYC, Intel Xeon).", "the molecule H₂O in each method, with its modes, in our DFT code (3 atoms): 463 s on 8 vCPUs (Intel Xeon).", "rough r²SCAN relaxations of a search, in our DFT code (168 atoms): 51 s on 8 vCPUs (AMD EPYC).", "single points in HSE06, DD-PBE0, HISS, with the search for lower states, in our DFT code (168 atoms): 40 s on one H200.", "HSE06 relaxation and single point, in our DFT code (168 atoms): 32 s on one H200.", "single points in r²SCAN, HSE06, DD-PBE0, HISS, with the search for lower states, in our DFT code (168 atoms): 137 s on one H200.", "single points in HSE06, with the search for lower states, in our DFT code (168 atoms): 41 s on one H200."]}